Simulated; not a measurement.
{"series": "N–O pairs in conductors", "what_changes": "the host", "about": "These values are gathered from the members' own records, and the series may have further members that aren't given here. A pair of members is compared in the methods that have both. The methods disagree on it if two put it in opposite orders, each by more than any stated margin, and it's otherwise too close to tell if one is within that margin. Signs are counted likewise. A percentage is null where the mean size is within the margin. Agreement between methods doesn't show that they're right.", "quantities": [{"quantity": "the greatest binding energy among the forms calculated, positive where the two attract, in eV", "methods_and_checks": [{"for": ["Al, with N (between the sites) and O (between the sites)"], "about": "Plane-wave PAW DFT in VASP 6.6.1, at 0 K and with no zero-point energy, in one periodic supercell of the ideal crystal. The learned potential PET-MAD proposed starts, and r²SCAN relaxed them. PBEsol and RPBE are single points on those structures, scaled to each one's own volume, and might themselves prefer others. r²SCAN is corrected to a denser k-mesh, on which the other two ran self-consistently. All three share r²SCAN's correction for elastic images. Against five measured pairs of substitutional metals in Cu and Ag, r²SCAN's mean error is 0.03 eV (29%), and it missed our mark on their differences, so close members may be out of order. It binds six measured pairs with interstitial guests in Nb and Ta 8 to 80% too weakly, which met our mark for two interstitials, and missed it for an interstitial with a substitutional guest. Compounds haven't been checked. In three tests in Al and Cu, a larger cell moved r²SCAN's values by 0.001 to 0.08 eV (2 to 60%)."}, {"for": ["Cu, with N (between the sites) and O (between the sites)", "CuAl₂, with N (between the sites) and O (between the sites)", "Ir, with N (between the sites) and O (off-centre in a vacancy of Ir)", "Mo, with N (between the sites) and O (between the sites)", "NiAl, with N (off-centre in a vacancy of Ni) and O (off-centre in a vacancy of Ni)", "NiSi, with N (off-centre in a vacancy of Ni) and O (off-centre in a vacancy of Ni)", "Rh, with N (between the sites) and O (between the sites)", "Ru, with N (between the sites) and O (between the sites)", "RuAl, with N (between the sites) and O (between the sites)"], "about": "Plane-wave PAW DFT in VASP 6.6.1, at 0 K and with no zero-point energy, in one periodic supercell of the ideal crystal. The learned potential PET-MAD proposed starts, and r²SCAN relaxed them. PBEsol and RPBE are single points on those structures, scaled to each one's own volume, and might themselves prefer others. All three share r²SCAN's corrections for a denser k-mesh and for elastic images. Against five measured pairs of substitutional metals in Cu and Ag, r²SCAN's mean error is 0.03 eV (29%), and it missed our mark on their differences, so close members may be out of order. It binds six measured pairs with interstitial guests in Nb and Ta 8 to 80% too weakly, which met our mark for two interstitials, and missed it for an interstitial with a substitutional guest. Compounds haven't been checked. In three tests in Al and Cu, a larger cell moved r²SCAN's values by 0.001 to 0.08 eV (2 to 60%)."}, {"for": ["fcc-Co, with N (between the sites) and O (between the sites)"], "about": "Plane-wave PAW DFT in VASP 6.6.1, at 0 K and with no zero-point energy, in one periodic supercell of the ideal crystal. The learned potential PET-MAD proposed starts, and r²SCAN relaxed them. PBEsol and RPBE are single points on those structures, scaled to each one's own volume, and might themselves prefer others. All three share r²SCAN's corrections for a denser k-mesh and for elastic images. Against five measured pairs of substitutional metals in Cu and Ag, r²SCAN's mean error is 0.03 eV (29%), and it missed our mark on their differences, so close members may be out of order. It binds six measured pairs with interstitial guests in Nb and Ta 8 to 80% too weakly, which met our mark for two interstitials, and missed it for an interstitial with a substitutional guest. Compounds haven't been checked. In three tests in Al and Cu, a larger cell moved r²SCAN's values by 0.001 to 0.08 eV (2 to 60%). r²SCAN overstates cobalt's moment, which may shift these energies. In this host it often binds close pairs with C or N far more strongly than the other two methods, by enough to change the sign."}], "members": [{"member": "Al, with N (between the sites) and O (between the sites)", "note": "r²SCAN's are 2.75 Å apart. Its own record lists doubts.", "r²SCAN": 0.374, "PBEsol": 0.302, "RPBE": 0.297}, {"member": "Cu, with N (between the sites) and O (between the sites)", "note": "r²SCAN's are 3.71 Å apart. Its own record lists doubts.", "r²SCAN": 0.079, "PBEsol": 0.059, "RPBE": 0.078}, {"member": "CuAl₂, with N (between the sites) and O (between the sites)", "note": "r²SCAN's are 2.65 Å apart.", "r²SCAN": 0.15, "PBEsol": 0.18, "RPBE": 0.196}, {"member": "Ir, with N (between the sites) and O (off-centre in a vacancy of Ir)", "note": "r²SCAN's are 2.36 Å apart. Its own record lists doubts.", "r²SCAN": 0.812, "PBEsol": 0.976, "RPBE": 0.815}, {"member": "Mo, with N (between the sites) and O (between the sites)", "note": "r²SCAN's are 2.52 Å apart. Its own record lists doubts.", "r²SCAN": 0.569, "PBEsol": 0.525, "RPBE": 0.558}, {"member": "NiAl, with N (off-centre in a vacancy of Ni) and O (off-centre in a vacancy of Ni)", "note": "r²SCAN's are 2.72 Å apart. Its own record lists doubts.", "r²SCAN": 1.397, "PBEsol": 1.249, "RPBE": 1.236}, {"member": "NiSi, with N (off-centre in a vacancy of Ni) and O (off-centre in a vacancy of Ni)", "note": "r²SCAN's are 2.45 Å apart. Its own record lists doubts.", "r²SCAN": 1.788, "PBEsol": 1.618, "RPBE": 1.59}, {"member": "Rh, with N (between the sites) and O (between the sites)", "note": "r²SCAN's are 3.20 Å apart.", "r²SCAN": 0.213, "PBEsol": 0.041, "RPBE": 0.178}, {"member": "Ru, with N (between the sites) and O (between the sites)", "note": "r²SCAN's are 4.14 Å apart.", "r²SCAN": 0.017, "PBEsol": 0.017, "RPBE": 0.02}, {"member": "RuAl, with N (between the sites) and O (between the sites)", "note": "r²SCAN's are 4.22 Å apart. Its own record lists doubts.", "r²SCAN": -0.086, "PBEsol": -0.094, "RPBE": -0.088}, {"member": "fcc-Co, with N (between the sites) and O (between the sites)", "note": "r²SCAN's are 2.54 Å apart. Its own record lists doubts.", "r²SCAN": 0.165, "PBEsol": -0.048, "RPBE": -0.02}], "agreement": {"margin": 0.02, "all methods": {"on_each_member's_sign": {"agree": 9, "disagree": 1, "too_close_to_tell": 1}, "on_each_pair's_order": {"agree": 50, "disagree": 3, "too_close_to_tell": 2}}, "PBEsol against r²SCAN": {"on_each_member's_sign": {"agree": 9, "disagree": 1, "too_close_to_tell": 1}, "on_each_pair's_order": {"agree": 50, "disagree": 3, "too_close_to_tell": 2}, "mean_difference": -0.0594, "mean_absolute_difference_as_percent_of_the_mean_size": 18.4, "mean_absolute_difference_in_changes_between_members_as_percent_of_their_mean_size": 19.5}, "RPBE against r²SCAN": {"on_each_member's_sign": {"agree": 9, "disagree": 0, "too_close_to_tell": 2}, "on_each_pair's_order": {"agree": 51, "disagree": 2, "too_close_to_tell": 2}, "mean_difference": -0.0562, "mean_absolute_difference_as_percent_of_the_mean_size": 12.8, "mean_absolute_difference_in_changes_between_members_as_percent_of_their_mean_size": 14.6}}}, {"quantity": "the binding energy of the closest form calculated (r²SCAN's lowest of any within 0.15 Å of the least distance), positive where the two attract, in eV", "methods_and_checks": [{"for": ["Al, with N (between the sites) and O (between the sites)"], "about": "Plane-wave PAW DFT in VASP 6.6.1, at 0 K and with no zero-point energy, in one periodic supercell of the ideal crystal. The learned potential PET-MAD proposed starts, and r²SCAN relaxed them. PBEsol and RPBE are single points on those structures, scaled to each one's own volume, and might themselves prefer others. r²SCAN is corrected to a denser k-mesh, on which the other two ran self-consistently. All three share r²SCAN's correction for elastic images. Against five measured pairs of substitutional metals in Cu and Ag, r²SCAN's mean error is 0.03 eV (29%), and it missed our mark on their differences, so close members may be out of order. It binds six measured pairs with interstitial guests in Nb and Ta 8 to 80% too weakly, which met our mark for two interstitials, and missed it for an interstitial with a substitutional guest. Compounds haven't been checked. In three tests in Al and Cu, a larger cell moved r²SCAN's values by 0.001 to 0.08 eV (2 to 60%)."}, {"for": ["Cu, with N (between the sites) and O (between the sites)", "CuAl₂, with N (between the sites) and O (between the sites)", "Ir, with N (between the sites) and O (off-centre in a vacancy of Ir)", "Mo, with N (between the sites) and O (between the sites)", "NiAl, with N (off-centre in a vacancy of Ni) and O (off-centre in a vacancy of Ni)", "NiSi, with N (off-centre in a vacancy of Ni) and O (off-centre in a vacancy of Ni)", "Rh, with N (between the sites) and O (between the sites)", "Ru, with N (between the sites) and O (between the sites)", "RuAl, with N (between the sites) and O (between the sites)"], "about": "Plane-wave PAW DFT in VASP 6.6.1, at 0 K and with no zero-point energy, in one periodic supercell of the ideal crystal. The learned potential PET-MAD proposed starts, and r²SCAN relaxed them. PBEsol and RPBE are single points on those structures, scaled to each one's own volume, and might themselves prefer others. All three share r²SCAN's corrections for a denser k-mesh and for elastic images. Against five measured pairs of substitutional metals in Cu and Ag, r²SCAN's mean error is 0.03 eV (29%), and it missed our mark on their differences, so close members may be out of order. It binds six measured pairs with interstitial guests in Nb and Ta 8 to 80% too weakly, which met our mark for two interstitials, and missed it for an interstitial with a substitutional guest. Compounds haven't been checked. In three tests in Al and Cu, a larger cell moved r²SCAN's values by 0.001 to 0.08 eV (2 to 60%)."}, {"for": ["fcc-Co, with N (between the sites) and O (between the sites)"], "about": "Plane-wave PAW DFT in VASP 6.6.1, at 0 K and with no zero-point energy, in one periodic supercell of the ideal crystal. The learned potential PET-MAD proposed starts, and r²SCAN relaxed them. PBEsol and RPBE are single points on those structures, scaled to each one's own volume, and might themselves prefer others. All three share r²SCAN's corrections for a denser k-mesh and for elastic images. Against five measured pairs of substitutional metals in Cu and Ag, r²SCAN's mean error is 0.03 eV (29%), and it missed our mark on their differences, so close members may be out of order. It binds six measured pairs with interstitial guests in Nb and Ta 8 to 80% too weakly, which met our mark for two interstitials, and missed it for an interstitial with a substitutional guest. Compounds haven't been checked. In three tests in Al and Cu, a larger cell moved r²SCAN's values by 0.001 to 0.08 eV (2 to 60%). r²SCAN overstates cobalt's moment, which may shift these energies. In this host it often binds close pairs with C or N far more strongly than the other two methods, by enough to change the sign."}], "members": [{"member": "Al, with N (between the sites) and O (between the sites)", "note": "r²SCAN's are 2.44 Å apart. Its own record lists doubts.", "r²SCAN": -0.095, "PBEsol": -0.107, "RPBE": -0.102}, {"member": "Cu, with N (between the sites) and O (between the sites)", "note": "r²SCAN's are 2.67 Å apart. Its own record lists doubts.", "r²SCAN": 0.049, "PBEsol": 0.018, "RPBE": 0.023}, {"member": "CuAl₂, with N (between the sites) and O (between the sites)", "note": "r²SCAN's are 2.65 Å apart.", "r²SCAN": 0.15, "PBEsol": 0.18, "RPBE": 0.196}, {"member": "Ir, with N (between the sites) and O (off-centre in a vacancy of Ir)", "note": "r²SCAN's are 2.36 Å apart. Its own record lists doubts.", "r²SCAN": 0.812, "PBEsol": 0.976, "RPBE": 0.815}, {"member": "Mo, with N (between the sites) and O (between the sites)", "note": "r²SCAN's are 2.52 Å apart. Its own record lists doubts.", "r²SCAN": 0.569, "PBEsol": 0.525, "RPBE": 0.558}, {"member": "NiAl, with N (off-centre in a vacancy of Ni) and O (off-centre in a vacancy of Ni)", "note": "r²SCAN's are 2.43 Å apart. Its own record lists doubts.", "r²SCAN": 0.652, "PBEsol": 0.553, "RPBE": 0.601}, {"member": "NiSi, with N (off-centre in a vacancy of Ni) and O (off-centre in a vacancy of Ni)", "note": "r²SCAN's are 2.45 Å apart. Its own record lists doubts.", "r²SCAN": 1.788, "PBEsol": 1.618, "RPBE": 1.59}, {"member": "Rh, with N (between the sites) and O (between the sites)", "note": "r²SCAN's are 2.30 Å apart.", "r²SCAN": -1.064, "PBEsol": -1.149, "RPBE": -0.949}, {"member": "Ru, with N (between the sites) and O (between the sites)", "note": "r²SCAN's are 2.23 Å apart.", "r²SCAN": -1.083, "PBEsol": -1.157, "RPBE": -1.003}, {"member": "RuAl, with N (between the sites) and O (between the sites)", "note": "r²SCAN's are 2.42 Å apart. Its own record lists doubts.", "r²SCAN": -0.439, "PBEsol": -0.436, "RPBE": -0.38}, {"member": "fcc-Co, with N (between the sites) and O (between the sites)", "note": "r²SCAN's are 2.54 Å apart. Its own record lists doubts.", "r²SCAN": 0.165, "PBEsol": -0.183, "RPBE": -0.084}], "agreement": {"margin": 0.02, "all methods": {"on_each_member's_sign": {"agree": 9, "disagree": 1, "too_close_to_tell": 1}, "on_each_pair's_order": {"agree": 51, "disagree": 2, "too_close_to_tell": 2}}, "PBEsol against r²SCAN": {"on_each_member's_sign": {"agree": 9, "disagree": 1, "too_close_to_tell": 1}, "on_each_pair's_order": {"agree": 51, "disagree": 2, "too_close_to_tell": 2}, "mean_difference": -0.0605, "mean_absolute_difference_as_percent_of_the_mean_size": 15.4, "mean_absolute_difference_in_changes_between_members_as_percent_of_their_mean_size": 14.5}, "RPBE against r²SCAN": {"on_each_member's_sign": {"agree": 10, "disagree": 1}, "on_each_pair's_order": {"agree": 51, "disagree": 1, "too_close_to_tell": 3}, "mean_difference": -0.0217, "mean_absolute_difference_as_percent_of_the_mean_size": 12.3, "mean_absolute_difference_in_changes_between_members_as_percent_of_their_mean_size": 12.9}}}]}